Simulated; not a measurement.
{"series": "recombinative desorption, as the crystal changes (reaction: H* + H* → H₂(g); face: (001)-2×1; cover of the other sites: H; site: two neighbouring top atoms that aren't dimerised, of which only the first reacts; strain: strained by −3.0% in its plane)", "what_changes": "the crystal", "about": "These values are gathered from the members' own records, and the series may have further members that aren't given here. A pair of members is compared in the methods that have both. The methods disagree on it if two put it in opposite orders, each by more than any stated margin, and it's otherwise too close to tell if one is within that margin. Signs are counted likewise. A percentage is null where the mean size is within the margin. Agreement between methods doesn't show that they're right.", "quantities": [{"quantity": "the barrier from the lowest earlier minimum on the surface to the saddle, in eV", "methods_and_checks": ["Plane-wave PAW DFT on slabs in the DFT code, with no zero-point terms. A learned potential proposed the structures, r²SCAN+rVV10 converged them, and any other method is a single point on those. This sort of step missed our check against measurements. Against 6 measured barriers to the desorption of H₂ from Si, Ge and diamond, and of HCl and HBr from Ge, with zero-point terms added and the lowest of our mechanisms for each, r²SCAN+rVV10 was off by 0.33 eV on average (15% of their mean size), and too high in 4. On the same structures the error was 0.34 eV (15%) in HSE06-D3(BJ), 0.43 eV (19%) in rev-vdW-DF2, 0.49 eV (21%) in RPBE. Of 8 differences over 0.3 eV between those cases, r²SCAN+rVV10 had the right sign in 8, and was off by 0.63 eV (39%) on average. Most of the references rest on desorption peaks with an assumed prefactor, and are uncertain by about 15%. The largest misses, on diamond, are each for one mechanism. RPBE has no dispersion term, so can put a state that dispersion binds, as it does a large adsorbed molecule, far too high. The methods' agreement is therefore also counted without it. A value “on a cluster” is a hybrid's on the slab, corrected to the named method on a cluster that is cut from it, and so isn't independent of that hybrid's."], "members": [{"member": "Ge, with both atoms from the first of two neighbouring top atoms that aren't dimerised (GeH–H and GeH–H)", "note": "Its own record lists a doubt.", "r²SCAN+rVV10": 1.66, "CCSD(T) on a cluster": 1.83, "HSE06-D3(BJ)": 1.73, "rev-vdW-DF2": 1.49, "RPBE": 1.54, "ωB97M-V": 1.83}, {"member": "Si, with both atoms from the first of two neighbouring top atoms that aren't dimerised (SiH–H and SiH–H)", "r²SCAN+rVV10": 2.08, "CCSD(T) on a cluster": 2.17, "HSE06-D3(BJ)": 2.0, "rev-vdW-DF2": 1.84, "RPBE": 1.87, "ωB97M-V": 2.09}], "agreement": {"margin": 0.03, "all methods but CCSD(T) on a cluster and RPBE": {"on_each_member's_sign": {"agree": 2, "disagree": 0}, "on_each_pair's_order": {"agree": 1, "disagree": 0}}, "all methods": {"on_each_member's_sign": {"agree": 2, "disagree": 0}, "on_each_pair's_order": {"agree": 1, "disagree": 0}}, "HSE06-D3(BJ) against r²SCAN+rVV10": {"on_each_member's_sign": {"agree": 2, "disagree": 0}, "on_each_pair's_order": {"agree": 1, "disagree": 0}, "mean_difference": -0.005, "mean_absolute_difference_as_percent_of_the_mean_size": 4.0, "mean_absolute_difference_in_changes_between_members_as_percent_of_their_mean_size": 35.7}, "rev-vdW-DF2 against r²SCAN+rVV10": {"on_each_member's_sign": {"agree": 2, "disagree": 0}, "on_each_pair's_order": {"agree": 1, "disagree": 0}, "mean_difference": -0.205, "mean_absolute_difference_as_percent_of_the_mean_size": 11.0, "mean_absolute_difference_in_changes_between_members_as_percent_of_their_mean_size": 16.7}, "ωB97M-V against r²SCAN+rVV10": {"on_each_member's_sign": {"agree": 2, "disagree": 0}, "on_each_pair's_order": {"agree": 1, "disagree": 0}, "mean_difference": 0.09, "mean_absolute_difference_as_percent_of_the_mean_size": 4.8, "mean_absolute_difference_in_changes_between_members_as_percent_of_their_mean_size": 38.1}, "CCSD(T) on a cluster against r²SCAN+rVV10": {"on_each_member's_sign": {"agree": 2, "disagree": 0}, "on_each_pair's_order": {"agree": 1, "disagree": 0}, "mean_difference": 0.13, "mean_absolute_difference_as_percent_of_the_mean_size": 7.0, "mean_absolute_difference_in_changes_between_members_as_percent_of_their_mean_size": 19.0}, "RPBE against r²SCAN+rVV10": {"on_each_member's_sign": {"agree": 2, "disagree": 0}, "on_each_pair's_order": {"agree": 1, "disagree": 0}, "mean_difference": -0.165, "mean_absolute_difference_as_percent_of_the_mean_size": 8.8, "mean_absolute_difference_in_changes_between_members_as_percent_of_their_mean_size": 21.4}}}, {"quantity": "the largest rise on the whole way from the reactants to the products, any desorption included, in eV", "methods_and_checks": ["Plane-wave PAW DFT on slabs in the DFT code, with no zero-point terms. A learned potential proposed the structures, r²SCAN+rVV10 converged them, and any other method is a single point on those. This sort of step missed our check against measurements. Against 6 measured barriers to the desorption of H₂ from Si, Ge and diamond, and of HCl and HBr from Ge, with zero-point terms added and the lowest of our mechanisms for each, r²SCAN+rVV10 was off by 0.33 eV on average (15% of their mean size), and too high in 4. On the same structures the error was 0.34 eV (15%) in HSE06-D3(BJ), 0.43 eV (19%) in rev-vdW-DF2, 0.49 eV (21%) in RPBE. Of 8 differences over 0.3 eV between those cases, r²SCAN+rVV10 had the right sign in 8, and was off by 0.63 eV (39%) on average. Most of the references rest on desorption peaks with an assumed prefactor, and are uncertain by about 15%. The largest misses, on diamond, are each for one mechanism. RPBE has no dispersion term, so can put a state that dispersion binds, as it does a large adsorbed molecule, far too high. The methods' agreement is therefore also counted without it. A value “on a cluster” is a hybrid's on the slab, corrected to the named method on a cluster that is cut from it, and so isn't independent of that hybrid's."], "members": [{"member": "Ge, with both atoms from the first of two neighbouring top atoms that aren't dimerised (GeH–H and GeH–H)", "note": "Its own record lists a doubt.", "r²SCAN+rVV10": 1.66, "CCSD(T) on a cluster": 1.83, "HSE06-D3(BJ)": 1.73, "rev-vdW-DF2": 1.49, "RPBE": 1.54, "ωB97M-V": 1.83}, {"member": "Si, with both atoms from the first of two neighbouring top atoms that aren't dimerised (SiH–H and SiH–H)", "r²SCAN+rVV10": 2.08, "CCSD(T) on a cluster": 2.17, "HSE06-D3(BJ)": 2.0, "rev-vdW-DF2": 1.84, "RPBE": 1.87, "ωB97M-V": 2.09}], "agreement": {"margin": 0.03, "all methods but CCSD(T) on a cluster and RPBE": {"on_each_member's_sign": {"agree": 2, "disagree": 0}, "on_each_pair's_order": {"agree": 1, "disagree": 0}}, "all methods": {"on_each_member's_sign": {"agree": 2, "disagree": 0}, "on_each_pair's_order": {"agree": 1, "disagree": 0}}, "HSE06-D3(BJ) against r²SCAN+rVV10": {"on_each_member's_sign": {"agree": 2, "disagree": 0}, "on_each_pair's_order": {"agree": 1, "disagree": 0}, "mean_difference": -0.005, "mean_absolute_difference_as_percent_of_the_mean_size": 4.0, "mean_absolute_difference_in_changes_between_members_as_percent_of_their_mean_size": 35.7}, "rev-vdW-DF2 against r²SCAN+rVV10": {"on_each_member's_sign": {"agree": 2, "disagree": 0}, "on_each_pair's_order": {"agree": 1, "disagree": 0}, "mean_difference": -0.205, "mean_absolute_difference_as_percent_of_the_mean_size": 11.0, "mean_absolute_difference_in_changes_between_members_as_percent_of_their_mean_size": 16.7}, "ωB97M-V against r²SCAN+rVV10": {"on_each_member's_sign": {"agree": 2, "disagree": 0}, "on_each_pair's_order": {"agree": 1, "disagree": 0}, "mean_difference": 0.09, "mean_absolute_difference_as_percent_of_the_mean_size": 4.8, "mean_absolute_difference_in_changes_between_members_as_percent_of_their_mean_size": 38.1}, "CCSD(T) on a cluster against r²SCAN+rVV10": {"on_each_member's_sign": {"agree": 2, "disagree": 0}, "on_each_pair's_order": {"agree": 1, "disagree": 0}, "mean_difference": 0.13, "mean_absolute_difference_as_percent_of_the_mean_size": 7.0, "mean_absolute_difference_in_changes_between_members_as_percent_of_their_mean_size": 19.0}, "RPBE against r²SCAN+rVV10": {"on_each_member's_sign": {"agree": 2, "disagree": 0}, "on_each_pair's_order": {"agree": 1, "disagree": 0}, "mean_difference": -0.165, "mean_absolute_difference_as_percent_of_the_mean_size": 8.8, "mean_absolute_difference_in_changes_between_members_as_percent_of_their_mean_size": 21.4}}}, {"quantity": "the reaction energy, in eV", "methods_and_checks": ["Plane-wave PAW DFT on slabs in the DFT code, with no zero-point terms. A learned potential proposed the structures, r²SCAN+rVV10 converged them, and any other method is a single point on those. This sort of step missed our check against measurements. Against 6 measured barriers to the desorption of H₂ from Si, Ge and diamond, and of HCl and HBr from Ge, with zero-point terms added and the lowest of our mechanisms for each, r²SCAN+rVV10 was off by 0.33 eV on average (15% of their mean size), and too high in 4. On the same structures the error was 0.34 eV (15%) in HSE06-D3(BJ), 0.43 eV (19%) in rev-vdW-DF2, 0.49 eV (21%) in RPBE. Of 8 differences over 0.3 eV between those cases, r²SCAN+rVV10 had the right sign in 8, and was off by 0.63 eV (39%) on average. Most of the references rest on desorption peaks with an assumed prefactor, and are uncertain by about 15%. The largest misses, on diamond, are each for one mechanism. RPBE has no dispersion term, so can put a state that dispersion binds, as it does a large adsorbed molecule, far too high. The methods' agreement is therefore also counted without it. A value “on a cluster” is a hybrid's on the slab, corrected to the named method on a cluster that is cut from it, and so isn't independent of that hybrid's."], "members": [{"member": "Ge, with both atoms from the first of two neighbouring top atoms that aren't dimerised (GeH–H and GeH–H)", "note": "Its own record lists a doubt.", "r²SCAN+rVV10": 0.85, "CCSD(T) on a cluster": 1.09, "HSE06-D3(BJ)": 0.89, "rev-vdW-DF2": 0.51, "RPBE": 0.35, "ωB97M-V": 1.05}, {"member": "Si, with both atoms from the first of two neighbouring top atoms that aren't dimerised (SiH–H and SiH–H)", "r²SCAN+rVV10": 1.63, "CCSD(T) on a cluster": 1.81, "HSE06-D3(BJ)": 1.64, "rev-vdW-DF2": 1.41, "RPBE": 1.21, "ωB97M-V": 1.79}], "agreement": {"margin": 0.03, "all methods but CCSD(T) on a cluster and RPBE": {"on_each_member's_sign": {"agree": 2, "disagree": 0}, "on_each_pair's_order": {"agree": 1, "disagree": 0}}, "all methods": {"on_each_member's_sign": {"agree": 2, "disagree": 0}, "on_each_pair's_order": {"agree": 1, "disagree": 0}}, "HSE06-D3(BJ) against r²SCAN+rVV10": {"on_each_member's_sign": {"agree": 2, "disagree": 0}, "on_each_pair's_order": {"agree": 1, "disagree": 0}, "mean_difference": 0.025, "mean_absolute_difference_as_percent_of_the_mean_size": 2.0, "mean_absolute_difference_in_changes_between_members_as_percent_of_their_mean_size": 3.8}, "rev-vdW-DF2 against r²SCAN+rVV10": {"on_each_member's_sign": {"agree": 2, "disagree": 0}, "on_each_pair's_order": {"agree": 1, "disagree": 0}, "mean_difference": -0.28, "mean_absolute_difference_as_percent_of_the_mean_size": 22.6, "mean_absolute_difference_in_changes_between_members_as_percent_of_their_mean_size": 15.4}, "ωB97M-V against r²SCAN+rVV10": {"on_each_member's_sign": {"agree": 2, "disagree": 0}, "on_each_pair's_order": {"agree": 1, "disagree": 0}, "mean_difference": 0.18, "mean_absolute_difference_as_percent_of_the_mean_size": 14.5, "mean_absolute_difference_in_changes_between_members_as_percent_of_their_mean_size": 5.1}, "CCSD(T) on a cluster against r²SCAN+rVV10": {"on_each_member's_sign": {"agree": 2, "disagree": 0}, "on_each_pair's_order": {"agree": 1, "disagree": 0}, "mean_difference": 0.21, "mean_absolute_difference_as_percent_of_the_mean_size": 16.9, "mean_absolute_difference_in_changes_between_members_as_percent_of_their_mean_size": 7.7}, "RPBE against r²SCAN+rVV10": {"on_each_member's_sign": {"agree": 2, "disagree": 0}, "on_each_pair's_order": {"agree": 1, "disagree": 0}, "mean_difference": -0.46, "mean_absolute_difference_as_percent_of_the_mean_size": 37.1, "mean_absolute_difference_in_changes_between_members_as_percent_of_their_mean_size": 10.3}}}]}